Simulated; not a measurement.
{"material": "amorphous Zr₅₇Mg₂₉La₁₄ oxide", "nominal_atomic_percent": {"La": 5.3, "Mg": 10.98, "O": 62.12, "Zr": 21.59}, "how_its_cells_were_made": "The learned potential PET-MAD-S 1.6 cooled 6 melts of about 100 atoms (starting temperature 3600 to 4200 K) at 80 to 93 K/ps, with its pressure corrected to DFT's, to 45% of their starting temperature, and then to 300 K in a few ps. VASP, in r²SCAN+rVV10 without spin, then relaxed each glass's atoms and volume at 0 K. Springs kept the hot anions from pairing. So fast a quench leaves more disorder than a real glass has, and the composition may really crystallise or unmix.", "cell": "Number 2 of 6. One cell's values scatter about the glass's.", "atoms_in_the_cell": {"La": 4, "Mg": 11, "O": 61, "Zr": 22}, "structure": {"method": "A learned potential's quench, last relaxed in r²SCAN+rVV10 by our DFT code.", "cubic_cell_side_angstrom": 10.753, "positions_angstrom": {"La": [[6.71, 2.39, 6.34], [1.12, 8.88, 2.84], [10.62, 2.49, 6.09], [4.48, 5.26, 8.61]], "Mg": [[6.83, 7.08, 5.77], [8.64, 10.02, 5.77], [6.05, 5.06, 0.96], [3.26, 2.71, 0.63], [1.15, 4.87, 3.92], [2.44, 6.26, 0.98], [9.23, 5.67, 6.04], [8.7, 7.98, 7.86], [8.71, 2.55, 0.21], [6.45, 10.52, 0.6], [9.48, 8.62, 0.06]], "O": [[9.53, 4.31, 10.64], [9.92, 10.25, 10.03], [4.22, 0.85, 3.41], [4.77, 9.05, 6.02], [1.32, 0.31, 7.82], [2.55, 7.44, 7.46], [3.96, 10.24, 8.56], [4.93, 1.41, 0.56], [10.11, 4.1, 2.84], [8.77, 7.12, 9.77], [7.55, 1.08, 10.35], [0.92, 5.68, 10.6], [10.19, 1.15, 4.17], [2.57, 5.81, 5.13], [1.15, 6.24, 2.55], [8.91, 9.42, 3.75], [10.32, 4.57, 8.08], [10.05, 7.81, 1.72], [1.15, 0.39, 1.42], [1.51, 9.13, 9.48], [4.63, 3.96, 10.58], [7.76, 8.98, 0.96], [7.06, 0.3, 5.05], [8.18, 6.45, 4.45], [6.52, 0.35, 2.44], [2.23, 2.35, 6.4], [8.45, 3.92, 5.51], [6.22, 7.0, 1.4], [5.28, 7.87, 8.67], [6.14, 8.57, 3.44], [2.31, 2.0, 9.66], [7.35, 8.76, 6.52], [7.46, 9.32, 9.06], [3.52, 8.78, 3.69], [1.51, 8.89, 5.44], [1.53, 2.87, 3.95], [3.9, 6.17, 2.36], [4.71, 2.75, 8.17], [6.91, 3.23, 0.87], [5.1, 9.09, 0.28], [1.32, 3.24, 0.97], [2.18, 4.57, 8.38], [8.35, 5.84, 1.95], [7.38, 2.47, 3.62], [9.73, 9.63, 7.4], [6.5, 0.76, 8.1], [7.44, 3.38, 8.69], [8.83, 1.25, 6.89], [0.2, 4.88, 5.57], [4.41, 0.87, 6.01], [9.33, 1.55, 1.73], [6.16, 4.63, 3.01], [5.07, 6.44, 5.35], [7.85, 6.17, 7.32], [3.64, 6.6, 10.22], [10.28, 1.95, 9.53], [2.69, 8.37, 1.12], [3.9, 3.28, 2.73], [4.74, 3.52, 5.26], [10.54, 7.18, 7.2], [6.59, 5.7, 9.87]], "Zr": [[3.44, 8.53, 9.79], [8.39, 0.63, 3.26], [4.47, 5.09, 3.98], [0.41, 2.09, 2.41], [5.83, 9.62, 7.7], [3.31, 7.75, 5.52], [5.95, 2.4, 9.8], [8.17, 4.43, 3.56], [1.21, 5.74, 7.07], [3.36, 2.19, 4.67], [5.33, 10.26, 4.4], [0.75, 3.81, 9.72], [8.43, 5.12, 9.0], [7.97, 7.79, 2.67], [0.9, 9.07, 7.39], [10.31, 5.7, 1.38], [6.71, 7.71, 10.26], [3.24, 1.33, 7.79], [4.57, 8.04, 2.05], [5.72, 2.32, 2.32], [0.93, 0.41, 10.04], [8.62, 0.41, 8.73]]}}, "density": {"method": "The volume that VASP's r²SCAN+rVV10 gave after the learned potential's quench.", "known_error": "It was 4% from the measured density (root mean square) in 45 oxide glasses and dense films.", "g_per_cm3": 5.08}, "thermal_conductivity": {"method": "Calculated by the harmonic theory of Allen and Feldman, in r²SCAN+rVV10 without spin, by our plane-wave PAW DFT code. That relaxed the cell's atoms again at its volume, to 0.003 eV/Å, and found its force constants by perturbation theory, at 500 eV and Γ. They were interpolated to 4×4×4 wavevectors, with the long-ranged forces of the Born charges. A mode's diffusivity sums its couplings to the others by the heat flux, and we gave that sum's delta function a Gaussian's standard deviation of 1.2 meV, which is four spacings of the lower half of the modes. The modes have Bose–Einstein statistics, and the structure is frozen at every temperature. Anharmonicity, the long free paths of sound waves, any electrons' heat and a film's interfaces are left out.", "known_error": "It usually reads low, and it failed its check on films. For about 55 bulk oxide glasses at room temperature, it gave a median 0.8 of the measured value, and 0.65 to 1.1 for eight in ten. About a quarter of those were measured as diffusivities, which we multiplied by our own heat capacities. For 19 oxide and nitride films the median was 0.8 too, but that range was 0.5 to 1.6, and it predicted the changes between one laboratory's films no better than assuming none. In–Zn and In–Ga–Zn oxides read 0.45 to 0.75, and no oxide of Hf or Zr could be checked. Other temperatures are nearly unchecked, and the cold values can be much lower still, as Si₃N₄'s was at 100 K.", "at_300_k_w_per_m_k": 0.965, "along_x_y_and_z_at_300_k_w_per_m_k": [1.02, 0.947, 0.931], "by_temperature_w_per_m_k": {"100 K": 0.447, "150 K": 0.65, "200 K": 0.796, "250 K": 0.896, "300 K": 0.965, "400 K": 1.05, "500 K": 1.09, "600 K": 1.12}}, "dielectric_response": {"method": "Perturbation theory in r²SCAN+rVV10 by our DFT code, on a shifted 2×2×2 mesh, with the ions' part from the harmonic modes at Γ. One soft mode can dominate that part in a cell.", "known_error": "These weren't themselves checked against measurements. In 356 oxide cells both constants were a median 2% above those of a method in VASP, whose static constant erred by about 25% against measured oxides. That one was 1.6 to 1.8 times too high for five of nine films with much La or Zr, and only 0.4 to 0.6 of the four highest measured constants, those of Nb₂O₅, SrTa₂O₆, LaLuO₃ and a bismuth borate.", "electronic_dielectric_constant": 4.19, "static_dielectric_constant": 20.8, "mean_born_charges_e": {"La": 4.27, "Mg": 2.11, "O": -2.43, "Zr": 4.9}}, "run_times": ["r²SCAN+rVV10 relaxation, perturbation theory with a field and Allen–Feldman sums in our DFT code (98 atoms): 533 s on 16 vCPUs (AMD EPYC)."]}